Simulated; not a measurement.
{"material": "amorphous Zr₀.₇Sc₀.₃O₁.₁₃N₀.₄₈ on GaN", "family": "amorphous insulators on GaN and silicon carbide", "design": {"channel": "GaN", "host": "Zr", "guest": "Sc", "share": 0.3, "nitrogen": 0.3}, "what": "band alignment of amorphous Zr₀.₇Sc₀.₃O₁.₁₃N₀.₄₈ on GaN(0001)", "method": "The line-up is the mean of 10 stacks in r²SCAN, and the insulator's edges are the median of 6 vibrating cells in dielectric-dependent PBE0. All were quenched with the learned potential PET-MAD. The channel's edges are HSE06's, with spin–orbit coupling. The code is our DFT code, but for the channel's lattice and spin–orbit shift and the permittivity, which are VASP's. The interfaces are abrupt, with no interlayer. A stack has a gap if r²SCAN gives it over 0.3 eV at its one k-point. The others are averaged in, and the barriers are unsound if they are the majority. The optical permittivity is from r²SCAN in VASP.", "check_against_measurements": {"summary": "Barriers for holes were compared with 18 photoemission values from three groups, mostly of simple oxides on GaN. A change of insulator within one group's values was 0.63 eV off, against 1.03 eV for predicting no change, but among the metal oxides alone it was hardly better than predicting no change. Barriers for electrons failed the same check (1.6 eV off, no better than no change), and oxynitrides, the interface's own dipole and the other properties are unchecked.", "properties": {"barrier for holes": {"bar": "missed, with an error in a change of 0.63 eV, where 0.5 was allowed and predicting no change gives 1.03", "least_change_taken_as_resolved": "0.65 eV"}}, "failed": {"barrier for electrons": "an error in a change of 1.63 eV, against a bar of 0.50 and 1.60 for predicting no change"}}, "caveats": ["The hybrid's gaps of these glasses can miss those of real films by about 2 eV either way. Silica's is 9.9 eV against a measured 8.9 (Afanas'ev and Stesmans, 2000), and MgO's barriers on GaN are 2.3 eV for holes and 0.1 for electrons, against a measured 1.2 and 2.8 (Supardan and colleagues, 2019)."], "caution": "Some of these results are doubtful; see the notes after them.", "against_photoemission": "This very pair wasn't compared. In the check's ZrO₂ on GaN, the insulator's conduction edge over the channel's valence edge is 0.32 eV below one group's measured value, and the barrier for holes is 0.75 eV above one group's measured value. Nitrogen moves the valence edge, and this design may miss by another amount.", "percent_of_stacks_with_a_gap": 100.0, "channel_gap_ev": 3.154, "values": {"electron_barrier_ev": 0.936, "hole_barrier_ev": -0.176, "insulator_gap_ev": 3.915, "density_g_cm3": 4.963, "optical_permittivity": 5.493}, "standard_errors_of_sampling": {"electron_barrier_ev": 0.123, "hole_barrier_ev": 0.106, "insulator_gap_ev": 0.068, "density_g_cm3": 0.016, "optical_permittivity": 0.044}, "definitions": "The barrier for holes is the channel's valence edge less the insulator's, and that for electrons is the insulator's conduction edge less the channel's. By our own rule, the glass's valence edge passes over one filled level for every 20 anions, which in oxides usually puts it 0.2 to 0.7 eV under the highest, and with nitrogen can put it further. Its conduction edge passes over up to as many empty levels that are spread over fewer than ten atoms.", "notes_on_the_results": {"known_limit": "Against 12 measured cases on GaN and SiC, ten of this method's conduction edges were within about 0.8 eV, as often high as low. MgO's was about 3 eV too low, and that of an oxide of Al and Ti 1.5 eV too high. So a change in the barrier for electrons between insulators was no better than predicting none. "}, "run_times": ["r²SCAN and HSE06 on the channel's crystal in our DFT code (4 atoms): 11 s on 16 vCPUs (Intel Xeon).", "melt, quench and vibrations of the glass with PET-MAD, 6 runs (104 atoms): 1,438 to 1,556 s each on 4 vCPUs (AMD EPYC).", "r²SCAN relaxation of the glass in our DFT code, 6 runs (104 atoms): 113 to 595 s each on 16 vCPUs (AMD EPYC, Intel Xeon).", "levels of the glass in our DFT code, once with HSE06 and twice with dielectric-dependent PBE0, 6 runs (104 atoms): 227 to 418 s each on 16 vCPUs (AMD EPYC, Intel Xeon).", "melt and quench of the insulator on the channel with PET-MAD, 10 runs (288 atoms): 774 to 1,894 s each on 16 vCPUs (AMD EPYC).", "r²SCAN relaxation of the stack in our DFT code, 10 runs (378 atoms): 366 to 869 s each on 16 vCPUs (AMD EPYC, Intel Xeon)."]}